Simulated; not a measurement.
{"formula": "ScAm2TaO7", "space_group": "Imma", "property": "effective masses", "method": {"name": "r²SCAN without spin–orbit coupling or phonons, as the bare bands' conductivity masses, averaged over each edge's carriers at 300 K", "program": "The DFT code and BoltzTraP2 26.3.1", "known_error": "We have no test on magnets or on bands as narrow as its electrons', whose masses depend strongly on the functional, and whose real carriers often hop as small polarons."}, "notes": ["A carrier's mass is the harmonic mean over directions.", "The distance to the next band is the least at one k-point, among the states within 0.1 eV of the edge.", "A density-of-states mass is that of one band with both spins which would hold as many carriers.", "The moments are held in their order, which a real crystal may have lost at 300 K. Another order, even of nearly the same energy, can halve or double a heavy mass.", "In reality an actinide's 5f bands are much changed by spin–orbit coupling and by correlation, which are left out, so the figures for any edge that is made of them are only a rough guide.", "Coordinates of k are in the reciprocal axes of the conventional cell.", "The remaining notes are on the crystal's structure and ground state.", "Nearly all the compounds of Am from which the hull is built are copies of like elements' compounds, so a missing competing phase is likelier than usual.", "A partly filled 5f shell has several states in r²SCAN, and a calculation can end in one that is up to 0.1 eV per atom above the lowest, with another gap and another ranking of the magnetic orders. In our tests against measurement, r²SCAN bound trivalent americium too weakly, by about 0.8 eV for each Am atom, and tetravalent by 0.4. So it can make americium divalent where it really isn't.", "The ground state's moments on americium are the spins alone, without the orbital moments that spin–orbit coupling brings. In trivalent americium, the usual kind, the orbital moment cancels the spin, so americium may really have no moment.", "r²SCAN puts the filled 5f levels of americium too high and the empty ones too low, so the real gap may be much wider than r²SCAN's, as it was by 1.5 to 2 eV in our tests of three dioxides.", "The ground state's two gaps alone don't show whether spin–orbit coupling has inverted the bands.", "r²SCAN can choose the wrong magnetic order, or give one to a crystal that really has none."], "caution": "Some of these results are doubtful; see the notes after them.", "structure": {"cell": {"a": 7.368, "b": 7.509, "c": 10.513}, "sites": [["Sc", "4c", 0.25, 0.25, 0.25], ["Am", "4a", 0, 0, 0], ["Am", "4d", 0.25, 0.25, 0.75], ["Ta", "4b", 0, 0, 0.5], ["O", "4e", 0, 0.25, 0.1521], ["O", "4e", 0, 0.25, 0.5648], ["O", "4e", 0, 0.25, 0.8712], ["O", "16j", 0.1976, 0.0351, 0.3753]], "relaxed_in": "r²SCAN", "starting_structure": "a guess, made by putting other elements into another crystal's structure, with its cell estimated from like compounds, by learned potentials and a fit to DFT's volumes"}, "values": {"electron_mass_mₑ": 13, "electron_masses_by_direction_mₑ": {"along b": 7.8, "along a": 13, "along c": 33}, "electron_density_of_states_mass_mₑ": 7.6, "effective_density_of_conduction_states_at_300_K_per_cm3": 5.2e+20, "conduction_bottom_at": "zone-boundary point k = (0.5, 0, 0.5)", "distance_to_the_next_conduction_band_of_its_spin_eV": 0.01, "distance_to_the_conduction_bottom_of_the_other_spin_eV": 1.61, "hole_mass_mₑ": 2.0, "hole_masses_by_direction_mₑ": {"along b": 1.1, "along c": 2.8, "along a": 4.1}, "hole_density_of_states_mass_mₑ": 1.3, "effective_density_of_valence_states_at_300_K_per_cm3": 3.9e+19, "valence_top_at": "Γ", "distance_to_the_next_valence_band_of_its_spin_eV": 0.1, "distance_to_the_valence_top_of_the_other_spin_eV": 2.17}, "ground_state": {"method": "r²SCAN", "program": "dft", "energy_above_hull_meV_per_atom": 0, "magnetic_order": "ferromagnetic"}, "notes_on_the_results": {"notes": ["The gap of these bands, 0.29 eV, is well under HSE06's, 2.49, so their edges may be other states than the real ones, or have other shapes."]}, "run_times": {"this_property": ["r²SCAN single point with band energies, 5 runs (22 atoms, 128 k-points, spin-polarised): from 66 s (bands at 38 k-points) to 2.6 min (bands at 320 k-points) on 16 vCPUs, summing to 8.6 min.", "BoltzTraP2, band interpolation and Boltzmann transport (22 atoms, 8 bands, 346 irreducible k-points): 7 s on 4 vCPUs (Intel Xeon).", "Together these used 2.3 vCPU-hours."]}}